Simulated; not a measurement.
{"formula": "Sr2ZnGa3Ge4", "space_group": "P-4m2", "property": "optical response and colour of a metal", "method": {"name": "r²SCAN", "program": "dft", "known_error": "In our tests on 21 metals, its reflectance near 633 nm missed the measured one by 4 percentage points in the median, but by 19 to 28 in copper, TiN and AuAl₂, and in an earlier test by 38 in VN."}, "notes": ["The spectrum is that of independent particles, without local fields or spin–orbit coupling. The free electrons' damping isn't calculated, but taken as 0.1 eV. The transitions between bands are smeared by 0.1 eV, and their lifetimes, which would smooth peaks and dips, are left out.", "A reflectance is a flat surface's at normal incidence, and the colour is that of its mirror reflection in daylight. They and ε are means over polarisations. The film is free-standing and has that mean ε, and the sunlight is AM1.5G. The sphere is far smaller than the wavelength, and a value for a range is a mean over photon energy. The dip is the lowest clear local minimum from 390 to 750 nm, and its place is only rough.", "The lowest plasmon is taken as the first energy at which ε₁ rises through zero with an ε₂ under 2, or under 5 if that zero is sharp. The strongest peak of energy loss can lie far higher. Over 8 eV ε₁ often grazes zero, so the plasmon can be many eV wide, and another zero could have counted. Its energy hasn't been tested against measurement."], "values": {"unscreened_plasma_energy_of_free_electrons_eV": 5.59, "least_unscreened_plasma_energy_over_polarisations_eV": 1.18, "polarisation_of_plasmon_and_onset": "across c", "lowest_plasmon_eV": 13.55, "interband_onset_eV": null, "reflectance_percent": {"450 nm": 60, "550 nm": 56, "633 nm": 56, "650 nm": 55}, "permittivity_at_633_nm": {"ε1": 6.4, "ε2": 20}, "dip_in_reflectance": {"wavelength_nm": 530, "reflectance_percent": 55}, "interband_ε2": {"0.5 eV": 38, "0.75 eV": 22, "1 eV": 20, "1.25 eV": 16, "1.5 eV": 16, "2 eV": 20, "3 eV": 20, "5 eV": 6.3}, "colour_CIELAB": {"L*": 80, "a*": 2, "b*": -3, "C*": 4}, "sunlight_absorbed_by_an_opaque_piece_percent": 39, "daylight_through_a_10_nm_film_percent": 19, "width_of_hyperbolic_range_eV": 0.43, "absorption_of_a_small_sphere_in_water_um2_per_um3": {"400 to 700 nm": 11, "700 to 1350 nm": 4.2}, "mean_interband_ε2_from_800_to_2500_nm": 21}, "structure": {"cell": {"a": 4.653, "c": 9.897}, "sites": [["Sr", "2g", 0, 0.5, 0.2496], ["Zn", "1a", 0, 0, 0], ["Ga", "1b", 0.5, 0.5, 0], ["Ga", "2g", 0, 0.5, 0.6208], ["Ge", "1c", 0.5, 0.5, 0.5], ["Ge", "1d", 0, 0, 0.5], ["Ge", "2g", 0, 0.5, 0.8745]], "relaxed_in": "r²SCAN", "starting_structure": "a calculated one from the Alexandria database"}, "ground_state": {"method": "r²SCAN", "program": "dft", "energy_above_hull_meV_per_atom": 61, "magnetic_order": "none"}, "notes_on_the_results": {"notes": ["The free electrons' plasma energy is 5.59 eV (6.8 across c and 1.2 along c). The plasmon is given for light polarised across c, where the crystal conducts best. With the transitions between bands, the lowest plasmon lies at 13.55 eV, where that polarisation's ε₁ rises through zero and ε₂, with the free electrons' part, is 0.27.", "Up to 8 eV, the mean ε₂ of the transitions between bands has a local peak of 25 at 2.6 eV. For light polarised across c, the ε₂ of the transitions between bands is already over 1 at 0.3 eV, the lowest energy that is looked at, so no onset is given. A clear window, in which it stays under 1 just above the plasmon, is looked for only where the plasmon lies under 5 eV.", "At 633 nm, by axis, ε is −3.9 + 20i across c and 27 + 19i along c. Depending on the polarisation, it reflects 58% across c and 51% along c, a contrast of 7 points.", "The absorption of a small sphere of it in water has no strong, clear peak between 0.5 and 5 eV, but rises to 70 μm² per μm³ by 5 eV. The sphere's plasmon needs ε₁ near −3.5 and a small ε₂.", "From 0.73 eV to 1.16 eV the crystal is hyperbolic: ε₁ is negative for one polarisation and positive for another, and in both larger in size than ε₂. The loss matters least at 0.87 eV, where ε is −46 + 30i across c and 16 + 10i along c. Its lower end is set by the positive ε₁, and just beyond it ε is 14 + 14i along c. Its upper end is set by the negative ε₁, and just beyond it ε is −24 + 24i across c."]}, "run_times": {"this_property": ["r²SCAN single point with independent-particle optics (10 atoms, 294 k-points, 147-point k-mesh for the optics, 136 bands, k·p interpolation between the k-points): 1.8 min on 4 vCPUs (AMD EPYC)."]}}